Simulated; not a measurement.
{"material": "amorphous Mg₀.₇Si₀.₃O₀.₉₅N₀.₂₄ on GaN", "family": "amorphous insulators on GaN and silicon carbide", "design": {"channel": "GaN", "host": "Mg", "guest": "Si", "share": 0.3, "nitrogen": 0.2}, "what": "one periodic stack of amorphous Mg₀.₇Si₀.₃O₀.₉₅N₀.₂₄ and GaN(0001), with two interfaces", "formula": "Ga120Mg44H18N136O67Si19", "method": "Quenched from the melt with the learned potential PET-MAD, and partly relaxed in r²SCAN with the channel's inner planes held. The barriers use this stack's line-up, HSE06 edges for the channel, and dielectric-dependent PBE0 edges for the vibrating glass. The channel is two mirrored halves, whose backs are capped with hydrogen and face each other across a gap.", "check_against_measurements": {"summary": "Barriers for holes were compared with 18 photoemission values from three groups, mostly of simple oxides on GaN. A change of insulator within one group's values was 0.63 eV off, against 1.03 eV for predicting no change, but among the metal oxides alone it was hardly better than predicting no change. Barriers for electrons failed the same check (1.6 eV off, no better than no change), and oxynitrides, the interface's own dipole and the other properties are unchecked.", "properties": {"barrier for holes": {"bar": "missed, with an error in a change of 0.63 eV, where 0.5 was allowed and predicting no change gives 1.03", "least_change_taken_as_resolved": "0.65 eV"}}, "failed": {"barrier for electrons": "an error in a change of 1.63 eV, against a bar of 0.50 and 1.60 for predicting no change"}}, "known_limit": "Against 12 measured cases on GaN and SiC, ten of this method's conduction edges were within about 0.8 eV, as often high as low. MgO's was about 3 eV too low, and that of an oxide of Al and Ti 1.5 eV too high. So a change in the barrier for electrons between insulators was no better than predicting none.", "caveats": ["By our own rule, a cell is partly crystallised if its cations' strongest Bragg peak is over half a perfect crystal's. Glassy ones have 0.15 to 0.4 of it, and some lie between.", "The hybrid's gaps of these glasses can miss those of real films by about 2 eV either way. Silica's is 9.9 eV against a measured 8.9 (Afanas'ev and Stesmans, 2000), and MgO's barriers on GaN are 2.3 eV for holes and 0.1 for electrons, against a measured 1.2 and 2.8 (Supardan and colleagues, 2019)."], "why_null": "On GaN, this method put the conduction edge about 3 eV too low for MgO, and 1.5 eV too high for an oxide of Al and Ti, so it gives no barrier for electrons for insulators like those.", "against_photoemission": "This very pair wasn't compared. In the check's MgO on GaN, the insulator's conduction edge over the channel's valence edge is 2.91 eV below one group's measured value, and the barrier for holes is 1.12 eV above one group's measured value. Nitrogen moves the valence edge, and this design may miss by another amount.", "quench_ps": 13.8, "partly_crystallised": false, "strongest_bragg_peak_of_the_cations": 0.213, "barriers_ev": {"electrons": null, "holes": 1.03}, "r2scan_gap_at_one_k_point_ev": 1.995, "largest_force_left_ev_angstrom": 0.06, "structure_from_learned_potential": {"lattice_angstrom": [[9.567, 5.524, 0.0], [-9.567, 5.524, 0.0], [0.0, 0.0, 47.006]], "sites_fractional": [["Ga", 0.0007, 0.506, 0.5995], ["Ga", 0.1665, 0.8389, 0.5952], ["Ga", 0.005, 0.0052, 0.6009], ["Ga", 0.1751, 0.3474, 0.5961], ["Ga", 0.3353, 0.6782, 0.5959], ["Ga", 0.3343, 0.1715, 0.5969], ["Ga", 0.5017, 0.5014, 0.5947], ["Ga", 0.6662, 0.8365, 0.5974], ["Ga", 0.5004, 0.0072, 0.5956], ["Ga", 0.6676, 0.3361, 0.5956], ["Ga", 0.8323, 0.6706, 0.5964], ["Ga", 0.8377, 0.172, 0.5985], ["N", 0.1674, 0.6719, 0.5832], ["N", 0.3329, 0.004, 0.5819], ["N", 0.1696, 0.1765, 0.5839], ["N", 0.3392, 0.5122, 0.5831], ["N", 0.5033, 0.8413, 0.5833], ["N", 0.5011, 0.3353, 0.5824], ["N", 0.6654, 0.6708, 0.583], ["N", 0.8361, 0.0021, 0.5855], ["N", 0.6712, 0.1703, 0.5831], ["N", 0.8328, 0.5029, 0.5832], ["N", 0.9995, 0.8389, 0.5832], ["N", 0.005, 0.3405, 0.5839], ["Ga", 0.1659, 0.6668, 0.5417], ["Ga", 0.3331, 0.0004, 0.5411], ["Ga", 0.1665, 0.1674, 0.5423], ["Ga", 0.3337, 0.5013, 0.5412], ["Ga", 0.5008, 0.8345, 0.5415], ["Ga", 0.4999, 0.3327, 0.5411], ["Ga", 0.6671, 0.6676, 0.5415], ["Ga", 0.8346, 0.0006, 0.5429], ["Ga", 0.6679, 0.1671, 0.5416], ["Ga", 0.8338, 0.5004, 0.5419], ["Ga", 0.9998, 0.8347, 0.5419], ["Ga", 0.0005, 0.3344, 0.5423], ["N", 0.0, 0.5, 0.528], ["N", 0.1667, 0.8333, 0.528], ["N", 0.0, 0.0, 0.528], ["N", 0.1667, 0.3333, 0.528], ["N", 0.3333, 0.6667, 0.528], ["N", 0.3333, 0.1667, 0.528], ["N", 0.5, 0.5, 0.528], ["N", 0.6667, 0.8333, 0.528], ["N", 0.5, 0.0, 0.528], ["N", 0.6667, 0.3333, 0.528], ["N", 0.8333, 0.6667, 0.528], ["N", 0.8333, 0.1667, 0.528], ["Ga", 0.0, 0.5, 0.4864], ["Ga", 0.1667, 0.8333, 0.4864], ["Ga", 0.0, 0.0, 0.4864], ["Ga", 0.1667, 0.3333, 0.4864], ["Ga", 0.3333, 0.6667, 0.4864], ["Ga", 0.3333, 0.1667, 0.4864], ["Ga", 0.5, 0.5, 0.4864], ["Ga", 0.6667, 0.8333, 0.4864], ["Ga", 0.5, 0.0, 0.4864], ["Ga", 0.6667, 0.3333, 0.4864], ["Ga", 0.8333, 0.6667, 0.4864], ["Ga", 0.8333, 0.1667, 0.4864], ["N", 0.1667, 0.6667, 0.4728], ["N", 0.3333, 1.0, 0.4728], ["N", 0.1667, 0.1667, 0.4728], ["N", 0.3333, 0.5, 0.4728], ["N", 0.5, 0.8333, 0.4728], ["N", 0.5, 0.3333, 0.4728], ["N", 0.6667, 0.6667, 0.4728], ["N", 0.8333, 1.0, 0.4728], ["N", 0.6667, 0.1667, 0.4728], ["N", 0.8333, 0.5, 0.4728], ["N", 0.0, 0.8333, 0.4728], ["N", 1.0, 0.3333, 0.4728], ["Ga", 0.1667, 0.6667, 0.4311], ["Ga", 0.3333, 1.0, 0.4311], ["Ga", 0.1667, 0.1667, 0.4311], ["Ga", 0.3333, 0.5, 0.4311], ["Ga", 0.5, 0.8333, 0.4311], ["Ga", 0.5, 0.3333, 0.4311], ["Ga", 0.6667, 0.6667, 0.4311], ["Ga", 0.8333, 1.0, 0.4311], ["Ga", 0.6667, 0.1667, 0.4311], ["Ga", 0.8333, 0.5, 0.4311], ["Ga", 0.0, 0.8333, 0.4311], ["Ga", 1.0, 0.3333, 0.4311], ["N", 0.0, 0.5, 0.4175], ["N", 0.1667, 0.8333, 0.4175], ["N", 0.0, 0.0, 0.4175], ["N", 0.1667, 0.3333, 0.4175], ["N", 0.3333, 0.6667, 0.4175], ["N", 0.3333, 0.1667, 0.4175], ["N", 0.5, 0.5, 0.4175], ["N", 0.6667, 0.8333, 0.4175], ["N", 0.5, 0.0, 0.4175], ["N", 0.6667, 0.3333, 0.4175], ["N", 0.8333, 0.6667, 0.4175], ["N", 0.8333, 0.1667, 0.4175], ["Ga", 0.0, 0.5, 0.3759], ["Ga", 0.1667, 0.8333, 0.3759], ["Ga", 0.0, 0.0, 0.3759], ["Ga", 0.1667, 0.3333, 0.3759], ["Ga", 0.3333, 0.6667, 0.3759], ["Ga", 0.3333, 0.1667, 0.3759], ["Ga", 0.5, 0.5, 0.3759], ["Ga", 0.6667, 0.8333, 0.3759], ["Ga", 0.5, 0.0, 0.3759], ["Ga", 0.6667, 0.3333, 0.3759], ["Ga", 0.8333, 0.6667, 0.3759], ["Ga", 0.8333, 0.1667, 0.3759], ["N", 0.1667, 0.6667, 0.3623], ["N", 0.3333, 1.0, 0.3623], ["N", 0.1667, 0.1667, 0.3623], ["N", 0.3333, 0.5, 0.3623], ["N", 0.5, 0.8333, 0.3623], ["N", 0.5, 0.3333, 0.3623], ["N", 0.6667, 0.6667, 0.3623], ["N", 0.8333, 1.0, 0.3623], ["N", 0.6667, 0.1667, 0.3623], ["N", 0.8333, 0.5, 0.3623], ["N", 0.0, 0.8333, 0.3623], ["N", 1.0, 0.3333, 0.3623], ["H", 0.3333, 1.0, 0.3406], ["H", 0.1667, 0.1667, 0.3406], ["H", 0.3333, 0.5, 0.3406], ["H", 0.5, 0.8333, 0.3406], ["H", 0.6667, 0.6667, 0.3406], ["H", 0.6667, 0.1667, 0.3406], ["H", 0.8333, 0.5, 0.3406], ["H", 0.0, 0.8333, 0.3406], ["H", 1.0, 0.3333, 0.3406], ["Ga", 0.0012, 0.5019, 0.999], ["Ga", 0.1672, 0.8353, 0.9994], ["Ga", 0.0028, 0.0046, 0.0002], ["Ga", 0.1704, 0.338, 0.0002], ["Ga", 0.3295, 0.6626, 0.9978], ["Ga", 0.3335, 0.1682, 0.0027], ["Ga", 0.5041, 0.4999, 0.9996], ["Ga", 0.6661, 0.8357, 0.9972], ["Ga", 0.5026, 0.0051, 0.0016], ["Ga", 0.6698, 0.3335, 0.0044], ["Ga", 0.8332, 0.6654, 0.0004], ["Ga", 0.8404, 0.1716, 0.9984], ["N", 0.1688, 0.6705, 0.0138], ["N", 0.3347, 0.0012, 0.014], ["N", 0.1683, 0.1689, 0.0142], ["N", 0.3401, 0.504, 0.0141], ["N", 0.4993, 0.8343, 0.0113], ["N", 0.5012, 0.334, 0.0149], ["N", 0.6679, 0.6712, 0.0127], ["N", 0.8319, 0.9998, 0.0125], ["N", 0.6712, 0.1657, 0.0143], ["N", 0.8351, 0.5017, 0.0145], ["N", 0.0004, 0.8351, 0.0132], ["N", 0.001, 0.3348, 0.0143], ["Ga", 0.1672, 0.6669, 0.0548], ["Ga", 0.333, 0.9993, 0.0557], ["Ga", 0.1663, 0.1673, 0.0556], ["Ga", 0.3342, 0.5008, 0.055], ["Ga", 0.4997, 0.8322, 0.0544], ["Ga", 0.4998, 0.3342, 0.0561], ["Ga", 0.6667, 0.6676, 0.0547], ["Ga", 0.8326, 0.9998, 0.0545], ["Ga", 0.6681, 0.166, 0.0558], ["Ga", 0.8352, 0.5012, 0.0558], ["Ga", 0.0004, 0.8337, 0.0549], ["Ga", 0.9999, 0.3335, 0.0551], ["N", 0.0, 0.5, 0.0689], ["N", 0.1667, 0.8333, 0.0689], ["N", 0.0, 0.0, 0.0689], ["N", 0.1667, 0.3333, 0.0689], ["N", 0.3333, 0.6667, 0.0689], ["N", 0.3333, 0.1667, 0.0689], ["N", 0.5, 0.5, 0.0689], ["N", 0.6667, 0.8333, 0.0689], ["N", 0.5, 0.0, 0.0689], ["N", 0.6667, 0.3333, 0.0689], ["N", 0.8333, 0.6667, 0.0689], ["N", 0.8333, 0.1667, 0.0689], ["Ga", 0.0, 0.5, 0.1105], ["Ga", 0.1667, 0.8333, 0.1105], ["Ga", 0.0, 0.0, 0.1105], ["Ga", 0.1667, 0.3333, 0.1105], ["Ga", 0.3333, 0.6667, 0.1105], ["Ga", 0.3333, 0.1667, 0.1105], ["Ga", 0.5, 0.5, 0.1105], ["Ga", 0.6667, 0.8333, 0.1105], ["Ga", 0.5, 0.0, 0.1105], ["Ga", 0.6667, 0.3333, 0.1105], ["Ga", 0.8333, 0.6667, 0.1105], ["Ga", 0.8333, 0.1667, 0.1105], ["N", 0.1667, 0.6667, 0.1241], ["N", 0.3333, 1.0, 0.1241], ["N", 0.1667, 0.1667, 0.1241], ["N", 0.3333, 0.5, 0.1241], ["N", 0.5, 0.8333, 0.1241], ["N", 0.5, 0.3333, 0.1241], ["N", 0.6667, 0.6667, 0.1241], ["N", 0.8333, 1.0, 0.1241], ["N", 0.6667, 0.1667, 0.1241], ["N", 0.8333, 0.5, 0.1241], ["N", 0.0, 0.8333, 0.1241], ["N", 1.0, 0.3333, 0.1241], ["Ga", 0.1667, 0.6667, 0.1658], ["Ga", 0.3333, 1.0, 0.1658], ["Ga", 0.1667, 0.1667, 0.1658], ["Ga", 0.3333, 0.5, 0.1658], ["Ga", 0.5, 0.8333, 0.1658], ["Ga", 0.5, 0.3333, 0.1658], ["Ga", 0.6667, 0.6667, 0.1658], ["Ga", 0.8333, 1.0, 0.1658], ["Ga", 0.6667, 0.1667, 0.1658], ["Ga", 0.8333, 0.5, 0.1658], ["Ga", 0.0, 0.8333, 0.1658], ["Ga", 1.0, 0.3333, 0.1658], ["N", 0.0, 0.5, 0.1794], ["N", 0.1667, 0.8333, 0.1794], ["N", 0.0, 0.0, 0.1794], ["N", 0.1667, 0.3333, 0.1794], ["N", 0.3333, 0.6667, 0.1794], ["N", 0.3333, 0.1667, 0.1794], ["N", 0.5, 0.5, 0.1794], ["N", 0.6667, 0.8333, 0.1794], ["N", 0.5, 0.0, 0.1794], ["N", 0.6667, 0.3333, 0.1794], ["N", 0.8333, 0.6667, 0.1794], ["N", 0.8333, 0.1667, 0.1794], ["Ga", 0.0, 0.5, 0.221], ["Ga", 0.1667, 0.8333, 0.221], ["Ga", 0.0, 0.0, 0.221], ["Ga", 0.1667, 0.3333, 0.221], ["Ga", 0.3333, 0.6667, 0.221], ["Ga", 0.3333, 0.1667, 0.221], ["Ga", 0.5, 0.5, 0.221], ["Ga", 0.6667, 0.8333, 0.221], ["Ga", 0.5, 0.0, 0.221], ["Ga", 0.6667, 0.3333, 0.221], ["Ga", 0.8333, 0.6667, 0.221], ["Ga", 0.8333, 0.1667, 0.221], ["N", 0.1667, 0.6667, 0.2346], ["N", 0.3333, 1.0, 0.2346], ["N", 0.1667, 0.1667, 0.2346], ["N", 0.3333, 0.5, 0.2346], ["N", 0.5, 0.8333, 0.2346], ["N", 0.5, 0.3333, 0.2346], ["N", 0.6667, 0.6667, 0.2346], ["N", 0.8333, 1.0, 0.2346], ["N", 0.6667, 0.1667, 0.2346], ["N", 0.8333, 0.5, 0.2346], ["N", 0.0, 0.8333, 0.2346], ["N", 1.0, 0.3333, 0.2346], ["H", 0.3333, 1.0, 0.2563], ["H", 0.1667, 0.1667, 0.2563], ["H", 0.3333, 0.5, 0.2563], ["H", 0.5, 0.8333, 0.2563], ["H", 0.6667, 0.6667, 0.2563], ["H", 0.6667, 0.1667, 0.2563], ["H", 0.8333, 0.5, 0.2563], ["H", 0.0, 0.8333, 0.2563], ["H", 1.0, 0.3333, 0.2563], ["Mg", 0.4793, 0.1485, 0.8849], ["N", 0.9203, 0.6364, 0.8546], ["O", 0.4037, 0.4924, 0.9113], ["O", 0.0157, 0.3135, 0.7369], ["Si", 0.9246, 0.7652, 0.8321], ["Mg", 0.1986, 0.3401, 0.7124], ["O", 0.6623, 0.8346, 0.955], ["O", 0.8364, 0.3305, 0.8401], ["Mg", 0.0541, 0.3937, 0.8252], ["O", 0.1577, 0.7281, 0.9077], ["Mg", 0.5252, 0.5095, 0.8809], ["O", 0.731, 0.9494, 0.8482], ["Mg", 0.674, 0.028, 0.9365], ["O", 0.9801, 0.9036, 0.8542], ["O", 0.3266, 0.3333, 0.6813], ["O", 0.1457, 0.4813, 0.8606], ["Si", 0.3947, 0.2341, 0.777], ["O", 0.1794, 0.161, 0.72], ["O", 0.2158, 0.9795, 0.6817], ["O", 0.2817, 0.8257, 0.8576], ["Mg", 0.577, 0.0489, 0.7026], ["Mg", 0.6916, 0.4775, 0.9417], ["Mg", 0.8269, 0.9588, 0.8106], ["Mg", 0.89, 0.75, 0.885], ["Si", 0.593, 0.4636, 0.7386], ["Si", 0.1555, 0.4902, 0.9495], ["Si", 0.162, 0.2138, 0.8088], ["N", 0.0121, 0.5052, 0.9596], ["O", 0.6514, 0.3103, 0.9647], ["O", 0.5733, 0.5342, 0.7095], ["O", 0.5998, 0.7719, 0.7258], ["O", 0.5045, 0.0367, 0.9591], ["O", 0.5045, 0.0087, 0.7401], ["N", 0.4575, 0.3005, 0.7447], ["O", 0.2206, 0.4027, 0.6384], ["Mg", 0.1637, 0.5494, 0.6596], ["O", 0.719, 0.96, 0.7757], ["O", 0.4253, 0.9094, 0.9071], ["Mg", 0.5376, 0.1882, 0.8243], ["O", 0.4863, 0.0204, 0.635], ["Mg", 0.6059, 0.7502, 0.769], ["O", 0.8163, 0.4946, 0.7971], ["O", 0.343, 0.7132, 0.6367], ["N", 0.0484, 0.7982, 0.8066], ["N", 0.4657, 0.3547, 0.804], ["Si", 0.279, 0.8643, 0.8906], ["Mg", 0.3595, 0.4692, 0.7713], ["O", 0.9739, 0.8375, 0.9187], ["N", 0.5419, 0.3325, 0.8586], ["Si", 0.8826, 0.5328, 0.715], ["Si", 0.4816, 0.618, 0.7121], ["Mg", 0.0239, 0.1837, 0.9407], ["O", 0.2533, 0.7441, 0.7624], ["O", 0.7428, 0.4723, 0.734], ["O", 0.9528, 0.0229, 0.7506], ["O", 0.1479, 0.9323, 0.7425], ["O", 0.8671, 0.3896, 0.6988], ["Mg", 0.0259, 0.1964, 0.6524], ["O", 0.1563, 0.1885, 0.9088], ["Si", 0.4975, 0.1651, 0.6478], ["Si", 0.4863, 0.7642, 0.6567], ["N", 0.3431, 0.1535, 0.637], ["Mg", 0.4756, 0.8848, 0.8446], ["N", 0.1778, 0.3529, 0.9609], ["N", 0.9967, 0.5198, 0.6385], ["O", 0.5094, 0.1641, 0.6824], ["Si", 0.8141, 0.3503, 0.8051], ["O", 0.6057, 0.5709, 0.7645], ["Mg", 0.2194, 0.3944, 0.8902], ["Mg", 0.4837, 0.6361, 0.9418], ["Mg", 0.3233, 0.8235, 0.9431], ["O", 0.502, 0.7194, 0.8469], ["O", 0.5203, 0.2497, 0.9197], ["Mg", 0.6584, 0.6448, 0.654], ["O", 0.9129, 0.6575, 0.6928], ["N", 0.3302, 0.5307, 0.7305], ["O", 0.3689, 0.432, 0.8544], ["Mg", 0.008, 0.6406, 0.778], ["Si", 0.9239, 0.2792, 0.7085], ["N", 0.2061, 0.1583, 0.7777], ["Mg", 0.323, 0.5583, 0.8352], ["Mg", 0.7675, 0.4397, 0.8668], ["N", 0.0467, 0.0326, 0.6404], ["O", 0.3897, 0.0879, 0.7888], ["O", 0.8595, 0.1923, 0.637], ["O", 0.1606, 0.8574, 0.6357], ["Si", 0.6696, 0.7772, 0.8501], ["O", 0.2023, 0.6255, 0.8119], ["O", 0.0137, 0.6018, 0.7369], ["O", 0.8285, 0.6563, 0.9608], ["Si", 0.3299, 0.7286, 0.7905], ["Mg", 0.3377, 0.3371, 0.9397], ["Mg", 0.8644, 0.3346, 0.932], ["O", 0.9495, 0.3597, 0.7901], ["O", 0.9924, 0.1448, 0.81], ["Mg", 0.0509, 0.5417, 0.8897], ["Mg", 0.6647, 0.5379, 0.8021], ["Mg", 0.9769, 0.6789, 0.6522], ["O", 0.7875, 0.1222, 0.7091], ["O", 0.8425, 0.1688, 0.9588], ["Mg", 0.203, 0.9944, 0.8099], ["N", 0.3149, 0.6469, 0.957], ["Si", 0.4051, 0.321, 0.839], ["Mg", 0.0055, 0.6823, 0.9397], ["Mg", 0.1157, 0.7018, 0.8368], ["O", 0.0058, 0.0142, 0.9608], ["O", 0.435, 0.8833, 0.8029], ["O", 0.8194, 0.6756, 0.6349], ["O", 0.69, 0.7034, 0.879], ["Mg", 0.7661, 0.9624, 0.733], ["O", 0.3541, 0.1711, 0.9618], ["Si", 0.1138, 0.0613, 0.7469], ["O", 0.5521, 0.0784, 0.8546], ["N", 0.7545, 0.7419, 0.8215], ["O", 0.0959, 0.4308, 0.9162], ["Mg", 0.8455, 0.8353, 0.9467], ["O", 0.1944, 0.703, 0.6898], ["O", 0.4963, 0.4815, 0.6348], ["O", 0.6443, 0.3006, 0.6358], ["O", 0.6226, 0.7963, 0.6373], ["O", 0.2158, 0.3815, 0.8054], ["O", 0.2619, 0.0046, 0.8935], ["N", 0.4473, 0.6127, 0.6748], ["O", 0.4237, 0.6532, 0.788], ["Mg", 0.2082, 0.6243, 0.7277], ["Mg", 0.8339, 0.3433, 0.6521], ["O", 0.1754, 0.8533, 0.9599], ["Mg", 0.1471, 0.9948, 0.9352], ["O", 0.767, 0.1638, 0.9053], ["Mg", 0.9497, 0.1986, 0.7709], ["Mg", 0.3149, 0.8644, 0.6631], ["Mg", 0.5854, 0.0308, 0.7771], ["Si", 0.3676, 0.4452, 0.6567], ["Si", 0.1844, 0.0158, 0.6491], ["Mg", 0.1351, 0.0642, 0.8749], ["Mg", 0.1027, 0.8098, 0.7075], ["Mg", 0.7432, 0.1278, 0.8651], ["O", 0.5216, 0.491, 0.9601], ["Si", 0.504, 0.1847, 0.9507], ["O", 0.0454, 0.3173, 0.6844], ["N", 0.2376, 0.1681, 0.8362], ["O", 0.4957, 0.8797, 0.6784], ["O", 0.8368, 0.4838, 0.909], ["Mg", 0.3567, 0.1918, 0.702], ["O", 0.6735, 0.2113, 0.7958], ["Mg", 0.3255, 0.9458, 0.7556]]}, "structure_after_r2scan": {"lattice_angstrom": [[9.567, 5.524, 0.0], [-9.567, 5.524, 0.0], [0.0, 0.0, 47.006]], "sites_fractional": [["Ga", 0.9982, 0.4997, 0.5995], ["Ga", 0.1648, 0.8333, 0.5949], ["Ga", 0.0032, 0.9994, 0.6006], ["Ga", 0.1731, 0.3422, 0.5963], ["Ga", 0.3335, 0.6728, 0.596], ["Ga", 0.3322, 0.1655, 0.5971], ["Ga", 0.4992, 0.4956, 0.5945], ["Ga", 0.6637, 0.8306, 0.5976], ["Ga", 0.4988, 0.0019, 0.5956], ["Ga", 0.6654, 0.331, 0.596], ["Ga", 0.8306, 0.6657, 0.5965], ["Ga", 0.8359, 0.1661, 0.5982], ["N", 0.1659, 0.6667, 0.5832], ["N", 0.3315, 0.999, 0.5819], ["N", 0.1685, 0.172, 0.584], ["N", 0.3374, 0.5073, 0.5832], ["N", 0.5016, 0.8363, 0.5834], ["N", 0.4991, 0.3298, 0.5825], ["N", 0.6634, 0.6657, 0.5831], ["N", 0.8337, 0.9962, 0.5853], ["N", 0.6695, 0.166, 0.5831], ["N", 0.8305, 0.4981, 0.5833], ["N", 0.9978, 0.8336, 0.5831], ["N", 0.0034, 0.335, 0.5837], ["Ga", 0.1657, 0.6661, 0.5418], ["Ga", 0.333, 0.9999, 0.5411], ["Ga", 0.1666, 0.167, 0.5423], ["Ga", 0.3333, 0.5007, 0.5413], ["Ga", 0.5006, 0.834, 0.5416], ["Ga", 0.4998, 0.332, 0.5412], ["Ga", 0.6669, 0.6671, 0.5416], ["Ga", 0.8341, 0.9997, 0.5429], ["Ga", 0.6677, 0.1667, 0.5417], ["Ga", 0.8334, 0.4998, 0.542], ["Ga", 0.9995, 0.834, 0.5419], ["Ga", 0.0003, 0.3338, 0.5423], ["N", 0.0, 0.5, 0.528], ["N", 0.1667, 0.8333, 0.528], ["N", 0.0, 0.0, 0.528], ["N", 0.1667, 0.3333, 0.528], ["N", 0.3333, 0.6667, 0.528], ["N", 0.3333, 0.1667, 0.528], ["N", 0.5, 0.5, 0.528], ["N", 0.6667, 0.8333, 0.528], ["N", 0.5, 0.0, 0.528], ["N", 0.6667, 0.3333, 0.528], ["N", 0.8333, 0.6667, 0.528], ["N", 0.8333, 0.1667, 0.528], ["Ga", 0.0, 0.5, 0.4864], ["Ga", 0.1667, 0.8333, 0.4864], ["Ga", 0.0, 0.0, 0.4864], ["Ga", 0.1667, 0.3333, 0.4864], ["Ga", 0.3333, 0.6667, 0.4864], ["Ga", 0.3333, 0.1667, 0.4864], ["Ga", 0.5, 0.5, 0.4864], ["Ga", 0.6667, 0.8333, 0.4864], ["Ga", 0.5, 0.0, 0.4864], ["Ga", 0.6667, 0.3333, 0.4864], ["Ga", 0.8333, 0.6667, 0.4864], ["Ga", 0.8333, 0.1667, 0.4864], ["N", 0.1667, 0.6667, 0.4728], ["N", 0.3333, 1.0, 0.4728], ["N", 0.1667, 0.1667, 0.4728], ["N", 0.3333, 0.5, 0.4728], ["N", 0.5, 0.8333, 0.4728], ["N", 0.5, 0.3333, 0.4728], ["N", 0.6667, 0.6667, 0.4728], ["N", 0.8333, 1.0, 0.4728], ["N", 0.6667, 0.1667, 0.4728], ["N", 0.8333, 0.5, 0.4728], ["N", 0.0, 0.8333, 0.4728], ["N", 1.0, 0.3333, 0.4728], ["Ga", 0.1667, 0.6667, 0.4311], ["Ga", 0.3333, 1.0, 0.4311], ["Ga", 0.1667, 0.1667, 0.4311], ["Ga", 0.3333, 0.5, 0.4311], ["Ga", 0.5, 0.8333, 0.4311], ["Ga", 0.5, 0.3333, 0.4311], ["Ga", 0.6667, 0.6667, 0.4311], ["Ga", 0.8333, 1.0, 0.4311], ["Ga", 0.6667, 0.1667, 0.4311], ["Ga", 0.8333, 0.5, 0.4311], ["Ga", 0.0, 0.8333, 0.4311], ["Ga", 1.0, 0.3333, 0.4311], ["N", 0.0, 0.5, 0.4175], ["N", 0.1667, 0.8333, 0.4175], ["N", 0.0, 0.0, 0.4175], ["N", 0.1667, 0.3333, 0.4175], ["N", 0.3333, 0.6667, 0.4175], ["N", 0.3333, 0.1667, 0.4175], ["N", 0.5, 0.5, 0.4175], ["N", 0.6667, 0.8333, 0.4175], ["N", 0.5, 0.0, 0.4175], ["N", 0.6667, 0.3333, 0.4175], ["N", 0.8333, 0.6667, 0.4175], ["N", 0.8333, 0.1667, 0.4175], ["Ga", 0.0, 0.5, 0.3759], ["Ga", 0.1667, 0.8333, 0.3759], ["Ga", 0.0, 0.0, 0.3759], ["Ga", 0.1667, 0.3333, 0.3759], ["Ga", 0.3333, 0.6667, 0.3759], ["Ga", 0.3333, 0.1667, 0.3759], ["Ga", 0.5, 0.5, 0.3759], ["Ga", 0.6667, 0.8333, 0.3759], ["Ga", 0.5, 0.0, 0.3759], ["Ga", 0.6667, 0.3333, 0.3759], ["Ga", 0.8333, 0.6667, 0.3759], ["Ga", 0.8333, 0.1667, 0.3759], ["N", 0.1667, 0.6667, 0.3623], ["N", 0.3333, 1.0, 0.3623], ["N", 0.1667, 0.1667, 0.3623], ["N", 0.3333, 0.5, 0.3623], ["N", 0.5, 0.8333, 0.3623], ["N", 0.5, 0.3333, 0.3623], ["N", 0.6667, 0.6667, 0.3623], ["N", 0.8333, 1.0, 0.3623], ["N", 0.6667, 0.1667, 0.3623], ["N", 0.8333, 0.5, 0.3623], ["N", 0.0, 0.8333, 0.3623], ["N", 1.0, 0.3333, 0.3623], ["H", 0.3333, 1.0, 0.3406], ["H", 0.1667, 0.1667, 0.3406], ["H", 0.3333, 0.5, 0.3406], ["H", 0.5, 0.8333, 0.3406], ["H", 0.6667, 0.6667, 0.3406], ["H", 0.6667, 0.1667, 0.3406], ["H", 0.8333, 0.5, 0.3406], ["H", 0.0, 0.8333, 0.3406], ["H", 1.0, 0.3333, 0.3406], ["Ga", 0.9994, 0.4984, 0.999], ["Ga", 0.1651, 0.8326, 0.9991], ["Ga", 0.0007, 0.001, 0.9998], ["Ga", 0.1681, 0.3343, 0.0], ["Ga", 0.3266, 0.6582, 0.9974], ["Ga", 0.3321, 0.1653, 0.0027], ["Ga", 0.5027, 0.4974, 0.9994], ["Ga", 0.6642, 0.8325, 0.9973], ["Ga", 0.5004, 0.0014, 0.0015], ["Ga", 0.6677, 0.33, 0.004], ["Ga", 0.8318, 0.6622, 0.0006], ["Ga", 0.8388, 0.1688, 0.9987], ["N", 0.1671, 0.6679, 0.0135], ["N", 0.333, 0.9984, 0.0139], ["N", 0.1665, 0.1654, 0.014], ["N", 0.3383, 0.5008, 0.0138], ["N", 0.4972, 0.831, 0.0112], ["N", 0.5001, 0.3317, 0.0148], ["N", 0.6665, 0.6685, 0.0127], ["N", 0.8305, 0.997, 0.0125], ["N", 0.6692, 0.1628, 0.0142], ["N", 0.833, 0.498, 0.0144], ["N", 0.9989, 0.8323, 0.0132], ["N", 1.0, 0.3322, 0.0144], ["Ga", 0.1669, 0.6667, 0.0546], ["Ga", 0.3327, 0.9989, 0.0556], ["Ga", 0.166, 0.1669, 0.0555], ["Ga", 0.334, 0.5004, 0.0548], ["Ga", 0.4992, 0.8317, 0.0542], ["Ga", 0.4997, 0.334, 0.056], ["Ga", 0.6664, 0.6673, 0.0546], ["Ga", 0.8325, 0.9995, 0.0544], ["Ga", 0.6679, 0.1657, 0.0557], ["Ga", 0.8348, 0.5006, 0.0556], ["Ga", 0.0002, 0.8334, 0.0549], ["Ga", 0.9998, 0.3333, 0.0551], ["N", 0.0, 0.5, 0.0689], ["N", 0.1667, 0.8333, 0.0689], ["N", 0.0, 0.0, 0.0689], ["N", 0.1667, 0.3333, 0.0689], ["N", 0.3333, 0.6667, 0.0689], ["N", 0.3333, 0.1667, 0.0689], ["N", 0.5, 0.5, 0.0689], ["N", 0.6667, 0.8333, 0.0689], ["N", 0.5, 0.0, 0.0689], ["N", 0.6667, 0.3333, 0.0689], ["N", 0.8333, 0.6667, 0.0689], ["N", 0.8333, 0.1667, 0.0689], ["Ga", 0.0, 0.5, 0.1105], ["Ga", 0.1667, 0.8333, 0.1105], ["Ga", 0.0, 0.0, 0.1105], ["Ga", 0.1667, 0.3333, 0.1105], ["Ga", 0.3333, 0.6667, 0.1105], ["Ga", 0.3333, 0.1667, 0.1105], ["Ga", 0.5, 0.5, 0.1105], ["Ga", 0.6667, 0.8333, 0.1105], ["Ga", 0.5, 0.0, 0.1105], ["Ga", 0.6667, 0.3333, 0.1105], ["Ga", 0.8333, 0.6667, 0.1105], ["Ga", 0.8333, 0.1667, 0.1105], ["N", 0.1667, 0.6667, 0.1241], ["N", 0.3333, 1.0, 0.1241], ["N", 0.1667, 0.1667, 0.1241], ["N", 0.3333, 0.5, 0.1241], ["N", 0.5, 0.8333, 0.1241], ["N", 0.5, 0.3333, 0.1241], ["N", 0.6667, 0.6667, 0.1241], ["N", 0.8333, 1.0, 0.1241], ["N", 0.6667, 0.1667, 0.1241], ["N", 0.8333, 0.5, 0.1241], ["N", 0.0, 0.8333, 0.1241], ["N", 1.0, 0.3333, 0.1241], ["Ga", 0.1667, 0.6667, 0.1658], ["Ga", 0.3333, 1.0, 0.1658], ["Ga", 0.1667, 0.1667, 0.1658], ["Ga", 0.3333, 0.5, 0.1658], ["Ga", 0.5, 0.8333, 0.1658], ["Ga", 0.5, 0.3333, 0.1658], ["Ga", 0.6667, 0.6667, 0.1658], ["Ga", 0.8333, 1.0, 0.1658], ["Ga", 0.6667, 0.1667, 0.1658], ["Ga", 0.8333, 0.5, 0.1658], ["Ga", 0.0, 0.8333, 0.1658], ["Ga", 1.0, 0.3333, 0.1658], ["N", 0.0, 0.5, 0.1794], ["N", 0.1667, 0.8333, 0.1794], ["N", 0.0, 0.0, 0.1794], ["N", 0.1667, 0.3333, 0.1794], ["N", 0.3333, 0.6667, 0.1794], ["N", 0.3333, 0.1667, 0.1794], ["N", 0.5, 0.5, 0.1794], ["N", 0.6667, 0.8333, 0.1794], ["N", 0.5, 0.0, 0.1794], ["N", 0.6667, 0.3333, 0.1794], ["N", 0.8333, 0.6667, 0.1794], ["N", 0.8333, 0.1667, 0.1794], ["Ga", 0.0, 0.5, 0.221], ["Ga", 0.1667, 0.8333, 0.221], ["Ga", 0.0, 0.0, 0.221], ["Ga", 0.1667, 0.3333, 0.221], ["Ga", 0.3333, 0.6667, 0.221], ["Ga", 0.3333, 0.1667, 0.221], ["Ga", 0.5, 0.5, 0.221], ["Ga", 0.6667, 0.8333, 0.221], ["Ga", 0.5, 0.0, 0.221], ["Ga", 0.6667, 0.3333, 0.221], ["Ga", 0.8333, 0.6667, 0.221], ["Ga", 0.8333, 0.1667, 0.221], ["N", 0.1667, 0.6667, 0.2346], ["N", 0.3333, 1.0, 0.2346], ["N", 0.1667, 0.1667, 0.2346], ["N", 0.3333, 0.5, 0.2346], ["N", 0.5, 0.8333, 0.2346], ["N", 0.5, 0.3333, 0.2346], ["N", 0.6667, 0.6667, 0.2346], ["N", 0.8333, 1.0, 0.2346], ["N", 0.6667, 0.1667, 0.2346], ["N", 0.8333, 0.5, 0.2346], ["N", 0.0, 0.8333, 0.2346], ["N", 1.0, 0.3333, 0.2346], ["H", 0.3333, 1.0, 0.2563], ["H", 0.1667, 0.1667, 0.2563], ["H", 0.3333, 0.5, 0.2563], ["H", 0.5, 0.8333, 0.2563], ["H", 0.6667, 0.6667, 0.2563], ["H", 0.6667, 0.1667, 0.2563], ["H", 0.8333, 0.5, 0.2563], ["H", 0.0, 0.8333, 0.2563], ["H", 1.0, 0.3333, 0.2563], ["Mg", 0.4636, 0.1241, 0.8847], ["N", 0.9083, 0.6109, 0.8548], ["O", 0.3911, 0.4748, 0.9111], ["O", 0.002, 0.2835, 0.7373], ["Si", 0.9086, 0.7362, 0.8318], ["Mg", 0.19, 0.3187, 0.7126], ["O", 0.6581, 0.8286, 0.9551], ["O", 0.8191, 0.2988, 0.8405], ["Mg", 0.0276, 0.3457, 0.8264], ["O", 0.1444, 0.71, 0.9076], ["Mg", 0.5081, 0.4814, 0.8805], ["O", 0.7125, 0.92, 0.8487], ["Mg", 0.671, 0.0175, 0.9376], ["O", 0.9622, 0.8775, 0.853], ["O", 0.3189, 0.3168, 0.6808], ["O", 0.1254, 0.4553, 0.8598], ["Si", 0.3798, 0.2107, 0.7765], ["O", 0.1687, 0.1381, 0.719], ["O", 0.21, 0.9629, 0.6814], ["O", 0.2663, 0.8015, 0.8572], ["Mg", 0.5723, 0.0341, 0.7026], ["Mg", 0.6898, 0.4731, 0.9416], ["Mg", 0.8168, 0.9328, 0.8123], ["Mg", 0.8756, 0.7246, 0.8849], ["Si", 0.5839, 0.439, 0.7383], ["Si", 0.1479, 0.4801, 0.949], ["Si", 0.1497, 0.1898, 0.8081], ["N", 0.0062, 0.4967, 0.9595], ["O", 0.6458, 0.3034, 0.9642], ["O", 0.5645, 0.5102, 0.7092], ["O", 0.5942, 0.7483, 0.7259], ["O", 0.5003, 0.029, 0.9592], ["O", 0.5015, 0.9905, 0.74], ["N", 0.4463, 0.2768, 0.7442], ["O", 0.2158, 0.391, 0.6383], ["Mg", 0.1576, 0.5349, 0.6598], ["O", 0.7192, 0.9436, 0.7756], ["O", 0.4111, 0.8955, 0.9065], ["Mg", 0.515, 0.1539, 0.8239], ["O", 0.4844, 0.0096, 0.6349], ["Mg", 0.6045, 0.7284, 0.7694], ["O", 0.7997, 0.4647, 0.7979], ["O", 0.3395, 0.7006, 0.6368], ["N", 0.03, 0.768, 0.8059], ["N", 0.4465, 0.3334, 0.8032], ["Si", 0.2635, 0.8444, 0.8899], ["Mg", 0.3523, 0.4484, 0.7714], ["O", 0.9625, 0.8235, 0.9178], ["N", 0.527, 0.3077, 0.8575], ["Si", 0.875, 0.5095, 0.7153], ["Si", 0.4744, 0.5956, 0.7121], ["Mg", 0.0158, 0.1739, 0.9402], ["O", 0.2543, 0.7277, 0.7614], ["O", 0.7343, 0.4481, 0.7339], ["O", 0.9408, 0.9917, 0.7489], ["O", 0.1436, 0.9126, 0.742], ["O", 0.8587, 0.3668, 0.6988], ["Mg", 0.0221, 0.1837, 0.6523], ["O", 0.1385, 0.167, 0.9077], ["Si", 0.4938, 0.153, 0.648], ["Si", 0.4819, 0.7496, 0.6569], ["N", 0.3394, 0.1406, 0.6371], ["Mg", 0.4616, 0.8585, 0.8447], ["N", 0.1714, 0.3434, 0.9606], ["N", 0.9913, 0.5059, 0.6385], ["O", 0.5036, 0.1486, 0.6825], ["Si", 0.7968, 0.3201, 0.8055], ["O", 0.5982, 0.5464, 0.7642], ["Mg", 0.2054, 0.3737, 0.8899], ["Mg", 0.4759, 0.6252, 0.9407], ["Mg", 0.3154, 0.8139, 0.9428], ["O", 0.4838, 0.6895, 0.8472], ["O", 0.5095, 0.2306, 0.9189], ["Mg", 0.6513, 0.6292, 0.6541], ["O", 0.906, 0.6352, 0.6933], ["N", 0.3224, 0.5085, 0.7302], ["O", 0.3487, 0.4029, 0.8547], ["Mg", 0.9873, 0.608, 0.7781], ["Si", 0.9155, 0.2561, 0.7085], ["N", 0.1906, 0.1348, 0.7766], ["Mg", 0.3021, 0.5294, 0.8345], ["Mg", 0.7513, 0.4144, 0.8663], ["N", 0.0446, 0.0225, 0.6399], ["O", 0.373, 0.0643, 0.7886], ["O", 0.8564, 0.1804, 0.6367], ["O", 0.1562, 0.8446, 0.6353], ["Si", 0.6515, 0.7472, 0.8499], ["O", 0.1992, 0.609, 0.8111], ["O", 0.006, 0.5754, 0.7373], ["O", 0.8255, 0.65, 0.9611], ["Si", 0.3263, 0.7097, 0.7898], ["Mg", 0.3337, 0.3293, 0.9407], ["Mg", 0.8548, 0.3228, 0.9322], ["O", 0.9307, 0.3266, 0.7905], ["O", 0.9795, 0.1205, 0.8105], ["Mg", 0.0344, 0.5242, 0.8887], ["Mg", 0.6486, 0.509, 0.8022], ["Mg", 0.9702, 0.6632, 0.6525], ["O", 0.7797, 0.0991, 0.7079], ["O", 0.8375, 0.1619, 0.9592], ["Mg", 0.1828, 0.966, 0.8084], ["N", 0.3085, 0.6373, 0.9566], ["Si", 0.3885, 0.2957, 0.8384], ["Mg", 0.001, 0.6738, 0.9398], ["Mg", 0.1024, 0.673, 0.8358], ["O", 0.9995, 0.0048, 0.9604], ["O", 0.4317, 0.8641, 0.8027], ["O", 0.815, 0.6643, 0.6351], ["O", 0.6738, 0.6756, 0.879], ["Mg", 0.7581, 0.9372, 0.7315], ["O", 0.3527, 0.1678, 0.9621], ["Si", 0.1035, 0.0377, 0.7458], ["O", 0.5367, 0.0523, 0.8548], ["N", 0.7368, 0.7126, 0.8215], ["O", 0.086, 0.4178, 0.9161], ["Mg", 0.8392, 0.8263, 0.9463], ["O", 0.1901, 0.6873, 0.6898], ["O", 0.4901, 0.4682, 0.6344], ["O", 0.6402, 0.2899, 0.6361], ["O", 0.618, 0.7833, 0.6372], ["O", 0.2005, 0.3568, 0.8054], ["O", 0.2453, 0.9841, 0.8923], ["N", 0.444, 0.5974, 0.6748], ["O", 0.4199, 0.6339, 0.7872], ["Mg", 0.2048, 0.6062, 0.7276], ["Mg", 0.8295, 0.329, 0.6524], ["O", 0.1696, 0.8468, 0.9594], ["Mg", 0.136, 0.985, 0.9331], ["O", 0.7595, 0.1473, 0.9056], ["Mg", 0.9271, 0.1617, 0.7706], ["Mg", 0.3101, 0.8498, 0.6628], ["Mg", 0.5807, 0.0063, 0.7768], ["Si", 0.362, 0.4305, 0.6566], ["Si", 0.18, 0.002, 0.6489], ["Mg", 0.1168, 0.0403, 0.8735], ["Mg", 0.0969, 0.7904, 0.7075], ["Mg", 0.726, 0.1013, 0.8657], ["O", 0.5187, 0.4867, 0.9598], ["Si", 0.4989, 0.1758, 0.9504], ["O", 0.0393, 0.3008, 0.6847], ["N", 0.2231, 0.1414, 0.8353], ["O", 0.491, 0.8651, 0.6784], ["O", 0.8223, 0.4678, 0.9094], ["Mg", 0.3494, 0.175, 0.7018], ["O", 0.655, 0.1832, 0.7962], ["Mg", 0.3217, 0.9276, 0.7552]]}, "definitions": "The barrier for holes is the channel's valence edge less the insulator's, and that for electrons is the insulator's conduction edge less the channel's. By our own rule, the glass's valence edge passes over one filled level for every 20 anions, which in oxides usually puts it 0.2 to 0.7 eV under the highest, and with nitrogen can put it further. Its conduction edge passes over up to as many empty levels that are spread over fewer than ten atoms.", "run_times": ["r²SCAN and HSE06 on the channel's crystal (4 atoms): 11 s on 16 vCPUs (Intel Xeon).", "melt, quench and vibrations of the glass with PET-MAD, 6 runs (131 atoms): 1,173 to 3,138 s each on 4 vCPUs (AMD EPYC, Intel Xeon).", "r²SCAN relaxation of the glass in the DFT code, 6 runs (131 atoms): 105 to 505 s each on 16 vCPUs (AMD EPYC, Intel Xeon).", "levels of the glass in the DFT code, once with HSE06 and twice with dielectric-dependent PBE0, 6 runs (131 atoms): 278 to 562 s each on 16 vCPUs (AMD EPYC, Intel Xeon).", "melt and quench of the insulator on the channel with PET-MAD, 10 runs (314 atoms): 866 to 1,285 s each on 16 vCPUs (AMD EPYC, Intel Xeon).", "r²SCAN relaxation of the stack in the DFT code, 10 runs (404 atoms): 358 to 999 s each on 16 vCPUs (AMD EPYC, Intel Xeon)."]}